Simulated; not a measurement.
{"conductor": "ZrN (rock salt)", "space_group": "Fm-3m (225)", "shape": "a free-standing (111) film with both faces ending in Zr", "atoms_in_the_bare_cut's_repeat": "Zr7N6", "nominal_thickness_nm_at_r²SCAN's_lattice": 1.72, "series": ["The (111) films of ZrN (rock salt) with both faces ending in Zr", "Conductors' bare films of about 1.8 nm in thickness"], "about": "The ballistic conductance counts the channels that are open along the current, with the atoms at rest. It's the most that this perfect periodic structure could pass, with ideal contacts, and isn't a resistivity: a real line conducts far less once it's longer than a mean free path, and roughness can scatter its surface's states most.", "method": "Plane-wave PAW DFT in VASP, in r²SCAN, PBEsol and RPBE, at 450 eV, with the datasets N and Zr_sv, about 15 Å of vacuum and no dipole correction. The structure is r²SCAN's, and in PBEsol and RPBE it's scaled evenly to that method's own bulk volume, without being relaxed again. The self-consistent run, which gives the work function, has a Gaussian smearing of 0.06 eV, and k-points that span 60 Å or more. In its fixed potential we took the bands and their slopes at 908 k-points in r²SCAN, on a mesh that is 3 times as fine near the Fermi level. Our own script then continued each level linearly across its cell of that mesh, found the chemical potential at 300 K, and averaged the number of open channels over the electrons' energies. The bulk's values are calculated likewise, along the same direction. The nominal thickness is that of a layer that holds the conductor's atoms at the bulk's mean volume for an atom. The excess energy is at 0 K, over as much of the bulk crystal as its atoms make, with the rest as Zr metal. That is a lower bound, as the conductor may form a richer compound before it can stand beside that element. 1 fΩ m² is 10⁻¹⁵ Ω m², and one quantum is 77.5 µS.", "structure_found_by": "It's a flat cut through the crystal. It keeps r²SCAN's bulk lattice along its plane, in the shortest repeat. PBEsol relaxed all its atoms, both as cut and from a shaken start with no symmetry. The shaken one ended no lower, to within 6 meV, so r²SCAN then relaxed the other. Longer repeats and other packings weren't searched, so it needn't be the lowest form, and a real film might reconstruct or break up. r²SCAN's relaxation has 0.1 eV of smearing, and k-points that span 40 Å or more. With those it also tried a start with parallel moments and one with mixed signs. The cell is 0.125 eV lower with moments, so it was relaxed again with them, and the other methods start from those. Each method's final run also started from larger moments, whose state is taken, with no further relaxation, if it's over 3 meV lower. Another magnetic order may be lower still.", "tests": "Our sums gave free electrons' exact conductance within 1% in one, two and three dimensions, but they can miscount at a node or a small gap, usually upwards, unless the mesh there is very fine. Several metals' bulk conductances are within about 1% of those that a second code, our DFT code, gave by another method, and CoSi's and CuAl2's within 3%. A finer mesh moved most tested bulks' by at most about 1%. In seven films, of Cu, Ru, Mo, NiAl, MoP, CoSi and NbAs, a cutoff of 600 eV, 5 Å more vacuum, denser k-points or a finer mesh for the bands moved r²SCAN's conductance by at most 1.1%, its excess energy by 0.4% and its work function by 0.03 eV (0.7%). ", "lab_check": "The conductance hasn't been checked against measurements. The work functions missed our check, on 24 clean faces of ten elements, in films of 1.5 nm or more, against Derry, Kern and Worth's recommended values (as arXiv:1902.07811 quotes them). On average r²SCAN's were 0.28 eV (5.9%) off, PBEsol's 0.20 eV (4.2%) and RPBE's 0.41 eV (8.7%), mostly too low, where our mark was 5%. Their changes between faces were 38 to 43% off, against a mark of 35%, though about 89% had the right sign.", "doubts": ["Some of these results are doubtful; see the notes after them."], "results": {"r²SCAN": {"ballistic_conductance_along": {"[10-1]": {"in_quanta_of_2e2_over_h_per_nm_of_width": 14.2, "per_area_of_the_cross_section_per_fOhm_m2": 0.641, "the_bulk's_per_fOhm_m2": 1.13, "over_the_bulk's": 0.568, "quanta_with_the_chemical_potential_shifted_by_eV": {"-0.2": 12.8, "-0.1": 14.0, "+0.1": 14.2, "+0.2": 14.7}, "percent_in_the_up_spin": 45, "conductivity_over_the_bulk's_if_all_states_had_one_lifetime": 0.284}, "[1-21]": {"in_quanta_of_2e2_over_h_per_nm_of_width": 13.9, "per_area_of_the_cross_section_per_fOhm_m2": 0.625, "the_bulk's_per_fOhm_m2": 1.13, "over_the_bulk's": 0.552, "quanta_with_the_chemical_potential_shifted_by_eV": {"-0.2": 12.6, "-0.1": 13.7, "+0.1": 13.8, "+0.2": 14.4}, "percent_in_the_up_spin": 45, "conductivity_over_the_bulk's_if_all_states_had_one_lifetime": 0.284}}, "density_of_states_at_the_chemical_potential_per_eV_and_atom_of_the_conductor": 0.409, "the_bulk's_density_of_states": 0.323, "work_function_eV": 4.25, "excess_energy_eV_per_atom": 0.157, "excess_energy_per_nominal_surface_J_m2": 1.8, "moments_in_the_atoms'_spheres_muB": {"least": -0.06, "most": 0.32, "sum": 0.6}}, "PBEsol": {"lengths_scaled_by": 0.9931, "ballistic_conductance_along": {"[10-1]": {"in_quanta_of_2e2_over_h_per_nm_of_width": 18.2, "per_area_of_the_cross_section_per_fOhm_m2": 0.825, "the_bulk's_per_fOhm_m2": 1.14, "over_the_bulk's": 0.72, "quanta_with_the_chemical_potential_shifted_by_eV": {"-0.2": 15.9, "-0.1": 17.2, "+0.1": 18.1, "+0.2": 16.1}, "percent_in_the_up_spin": 51, "conductivity_over_the_bulk's_if_all_states_had_one_lifetime": 0.324}, "[1-21]": {"in_quanta_of_2e2_over_h_per_nm_of_width": 18.0, "per_area_of_the_cross_section_per_fOhm_m2": 0.818, "the_bulk's_per_fOhm_m2": 1.15, "over_the_bulk's": 0.711, "quanta_with_the_chemical_potential_shifted_by_eV": {"-0.2": 15.7, "-0.1": 17.1, "+0.1": 17.9, "+0.2": 15.8}, "percent_in_the_up_spin": 51, "conductivity_over_the_bulk's_if_all_states_had_one_lifetime": 0.324}}, "density_of_states_at_the_chemical_potential_per_eV_and_atom_of_the_conductor": 0.566, "the_bulk's_density_of_states": 0.324, "work_function_eV": 4.44, "excess_energy_eV_per_atom": 0.165, "excess_energy_per_nominal_surface_J_m2": 1.92, "moments_in_the_atoms'_spheres_muB": {"least": -0.01, "most": 0.1, "sum": 0.2}, "another_state_of_the_spins": {"from": "larger starting moments", "the_cell's_energy_over_the_state_above_eV": -0.002, "moments_muB": {"least": -0.02, "most": 0.27, "sum": 0.54}}}, "RPBE": {"lengths_scaled_by": 1.0071, "ballistic_conductance_along": {"[10-1]": {"in_quanta_of_2e2_over_h_per_nm_of_width": 14.6, "per_area_of_the_cross_section_per_fOhm_m2": 0.655, "the_bulk's_per_fOhm_m2": 1.11, "over_the_bulk's": 0.588, "quanta_with_the_chemical_potential_shifted_by_eV": {"-0.2": 13.8, "-0.1": 14.0, "+0.1": 14.7, "+0.2": 15.1}, "percent_in_the_up_spin": 45, "conductivity_over_the_bulk's_if_all_states_had_one_lifetime": 0.295}, "[1-21]": {"in_quanta_of_2e2_over_h_per_nm_of_width": 14.4, "per_area_of_the_cross_section_per_fOhm_m2": 0.642, "the_bulk's_per_fOhm_m2": 1.12, "over_the_bulk's": 0.574, "quanta_with_the_chemical_potential_shifted_by_eV": {"-0.2": 13.6, "-0.1": 13.7, "+0.1": 14.3, "+0.2": 14.8}, "percent_in_the_up_spin": 46, "conductivity_over_the_bulk's_if_all_states_had_one_lifetime": 0.295}}, "density_of_states_at_the_chemical_potential_per_eV_and_atom_of_the_conductor": 0.437, "the_bulk's_density_of_states": 0.344, "work_function_eV": 4.11, "excess_energy_eV_per_atom": 0.142, "excess_energy_per_nominal_surface_J_m2": 1.61, "moments_in_the_atoms'_spheres_muB": {"least": -0.04, "most": 0.3, "sum": 0.56}}, "PBEsol+SOC": {"no_result": "It's magnetic in PBEsol, and we added spin–orbit coupling only where there are no moments."}}, "agreement_on_the_conductance_per_area": {"[10-1]": {"range_across_methods_as_percent_of_their_mean": 26, "it_is": "below the bulk's in every method"}, "[1-21]": {"range_across_methods_as_percent_of_their_mean": 28, "it_is": "below the bulk's in every method"}}, "inside_the_film": {"about": "In r²SCAN. The shares of the conductance along [10-1] weigh each state by its projections on the atoms' spheres, which favour d orbitals.", "layers": 13, "spacings_of_the_top_layers_in_the_bulk_and_here_A": [[1.323, 1.293], [1.323, 1.279], [1.323, 1.35]], "percent_of_the_conductance_by_layer_from_the_top": [["Zr", 15.5], ["N", 1.9], ["Zr", 7.3], ["N", 2.4], ["Zr", 14.3], ["N", 3.0], ["Zr", 11.2], ["N", 3.0], ["Zr", 14.3], ["N", 2.4], ["Zr", 7.3], ["N", 1.9], ["Zr", 15.5]]}, "structure_in_r²SCAN": {"repeat_A": [[3.2402, 0.0, 0.0], [1.6201, 2.8061, 0.0]], "currents'_directions": {"[10-1]": [1.0, 0.0, 0.0], "[1-21]": [0.0, -1.0, 0.0]}, "atoms_A": [["Zr", 0.0, 0.0, 7.532], ["N", 1.62, 0.935, 8.825], ["Zr", 3.24, 1.871, 10.104], ["N", 0.0, 0.0, 11.454], ["Zr", 1.62, 0.935, 12.81], ["N", 3.24, 1.871, 14.119], ["Zr", 0.0, 0.0, 15.45], ["N", 1.62, 0.935, 16.781], ["Zr", 3.24, 1.871, 18.09], ["N", 0.0, 0.0, 19.446], ["Zr", 1.62, 0.935, 20.796], ["N", 3.24, 1.871, 22.075], ["Zr", 0.0, 0.0, 23.368]], "their_moments_muB": [0.33, 0.01, -0.06, 0.0, 0.02, 0.0, -0.02, 0.0, 0.02, 0.0, -0.06, 0.01, 0.33]}, "notes_on_the_results": {"doubts": ["It has moments in r²SCAN, unlike the bulk in these runs. r²SCAN tends to overestimate a metal's moments, so they may be too large or spurious.", "The methods differ by over half on the largest moment, which is part of their spread.", "In PBEsol two starts ended in different states of the spins. "]}, "run_times": ["r²SCAN relaxation of a bulk crystal, in VASP, 4 runs (2 atoms): 19 to 87 s each on 16 vCPUs (AMD EPYC, Intel Xeon).", "r²SCAN bands of a bulk crystal, in VASP (2 atoms): 324 s on 16 vCPUs (Intel Xeon).", "PBEsol relaxation of a bulk crystal, in VASP, 4 runs (2 atoms): 14 to 51 s each on 16 vCPUs (AMD EPYC).", "PBEsol bands of a bulk crystal, in VASP (2 atoms): 155 s on 16 vCPUs (AMD EPYC).", "RPBE relaxation of a bulk crystal, in VASP, 4 runs (2 atoms): 8 to 26 s each on 16 vCPUs (AMD EPYC, Intel Xeon).", "RPBE bands of a bulk crystal, in VASP (2 atoms): 183 s on 16 vCPUs (Intel Xeon).", "PBEsol bands with spin–orbit coupling of a bulk crystal, in VASP (2 atoms): 1,030 s on 16 vCPUs (AMD EPYC).", "PBEsol relaxation of a film, in VASP, 2 runs (13 atoms): 157 to 902 s each on 16 vCPUs (AMD EPYC).", "r²SCAN relaxation of a film, in VASP, 2 runs (13 atoms): 539 to 796 s each on 16 vCPUs (AMD EPYC).", "r²SCAN single point of a film, in VASP, 3 runs (13 atoms): 666 to 1,410 s each on 16 vCPUs (AMD EPYC, Intel Xeon).", "r²SCAN relaxation of a film, in VASP, which ended unfinished (13 atoms): 1,439 s on 16 vCPUs (AMD EPYC).", "r²SCAN bands of a film, in VASP (13 atoms): 11,179 s on 16 vCPUs (AMD EPYC).", "r²SCAN single point of a bulk crystal, in VASP, 2 runs (2 atoms): 43 to 68 s each on 16 vCPUs (AMD EPYC, Intel Xeon).", "PBEsol bands of a film, in VASP (13 atoms): 3,578 s on 16 vCPUs (AMD EPYC).", "PBEsol single point of a film, in VASP (13 atoms): 755 s on 16 vCPUs (AMD EPYC).", "PBEsol single point of a bulk crystal, in VASP, 2 runs (2 atoms): 20 to 43 s each on 16 vCPUs (AMD EPYC).", "RPBE bands of a film, in VASP (13 atoms): 8,028 s on 16 vCPUs (AMD EPYC).", "RPBE single point of a film, in VASP (13 atoms): 483 s on 16 vCPUs (AMD EPYC).", "RPBE single point of a bulk crystal, in VASP, 2 runs (2 atoms): 32 to 54 s each on 16 vCPUs (AMD EPYC)."]}